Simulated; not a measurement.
{"formula": "C7H2Cl3N", "space_group": "P2_1/c", "property": "electric field gradients and quadrupole couplings", "method": {"name": "r²SCAN+rVV10", "program": "dft", "known_error": "In our tests on 74 crystals, 83 quadrupole couplings of various elements lay typically 10% from the measured ones, and within 25% four times in five, though small ones can be far off."}, "notes": ["The gradients are for atoms at rest. Vzz is the tensor's principal value of largest size. A coupling is the size of eQVzz/h, for the isotope's tabulated quadrupole moment Q (Stone, IAEA, INDC(NDS)-0833, 2021). A site's number counts its element's sites in the structure's order.", "Our tests had no ²H, and no ¹⁴N in a molecule. Where water or a CH₃, NH₃ or NH₄ group turns, a measured coupling is an average, and can be far smaller.", "The remaining notes are on the crystal's structure and ground state.", "In a crystal of molecules, the gap in r²SCAN+rVV10 was typically 35 to 45% narrower than by G₀W₀ in our tests."], "caution": "Some of these results are doubtful; see the notes after them.", "structure": {"cell": {"a": 4.595, "b": 15.778, "c": 10.791, "beta": 98.33}, "sites": [["C", "4e", 0.0381, 0.2055, 0.1444], ["C", "4e", 0.0521, 0.0529, 0.1782], ["C", "4e", 0.1307, 0.1248, 0.1166], ["C", "4e", 0.1271, 0.5622, 0.2298], ["C", "4e", 0.1402, 0.7136, 0.2633], ["C", "4e", 0.2256, 0.6425, 0.199], ["C", "4e", 0.4357, 0.1604, 0.4648], ["H", "4e", 0.1039, 0.2394, 0.5953], ["H", "4e", 0.1252, -0.0093, 0.1545], ["N", "4e", 0.4041, 0.6516, 0.1094], ["Cl", "4e", 0.2341, 0.0253, 0.6534], ["Cl", "4e", 0.2665, 0.6883, 0.7282], ["Cl", "4e", 0.3479, 0.1137, -0.0002]], "relaxed_in": "r²SCAN+rVV10", "starting_structure": "a measured one from the Crystallography Open Database"}, "values": {"sites": {"C1": {"Vzz_1e21_V_per_m2": 2.17, "asymmetry": 0.5}, "C2": {"Vzz_1e21_V_per_m2": 1.89, "asymmetry": 0.31}, "C3": {"Vzz_1e21_V_per_m2": -3.39, "asymmetry": 0.51}, "C4": {"Vzz_1e21_V_per_m2": -2.89, "asymmetry": 0.58}, "C5": {"Vzz_1e21_V_per_m2": -3.0, "asymmetry": 0.67}, "C6": {"Vzz_1e21_V_per_m2": 2.47, "asymmetry": 0.57}, "C7": {"Vzz_1e21_V_per_m2": -7.53, "asymmetry": 0.09}, "H1": {"Vzz_1e21_V_per_m2": 2.74, "asymmetry": 0.08, "isotope": "2H", "quadrupole_coupling_size_MHz": 0.189, "highest_NQR_line_MHz": 0.146}, "H2": {"Vzz_1e21_V_per_m2": 2.91, "asymmetry": 0.08, "isotope": "2H", "quadrupole_coupling_size_MHz": 0.201, "highest_NQR_line_MHz": 0.155}, "N": {"Vzz_1e21_V_per_m2": -1.57, "asymmetry": 0.93, "isotope": "14N", "quadrupole_coupling_size_MHz": 0.777, "highest_NQR_line_MHz": 0.764}, "Cl1": {"Vzz_1e21_V_per_m2": 37.1, "asymmetry": 0.18, "Vzz_axis": "towards a neighbouring C", "isotope": "35Cl", "quadrupole_coupling_size_MHz": 73.3, "highest_NQR_line_MHz": 36.9}, "Cl2": {"Vzz_1e21_V_per_m2": 36.9, "asymmetry": 0.17, "Vzz_axis": "towards a neighbouring C", "isotope": "35Cl", "quadrupole_coupling_size_MHz": 72.8, "highest_NQR_line_MHz": 36.6}, "Cl3": {"Vzz_1e21_V_per_m2": 36.1, "asymmetry": 0.15, "Vzz_axis": "towards a neighbouring C", "isotope": "35Cl", "quadrupole_coupling_size_MHz": 71.4, "highest_NQR_line_MHz": 35.8}}}, "ground_state": {"method": "r²SCAN+rVV10", "program": "dft", "energy_above_hull_meV_per_atom": 345, "magnetic_order": "none"}, "notes_on_the_results": {"notes": ["By Löwdin's projections, Cl1's p orbital along the axis of Vzz holds 1.23 electrons, and the two across it 1.93 each on average; Cl2's p orbital along the axis of Vzz holds 1.25 electrons, and the two across it 1.93 each on average; Cl3's p orbital along the axis of Vzz holds 1.26 electrons, and the two across it 1.93 each on average. These counts move charge from anions to cations, so they compare only between sites with like neighbours, and to about 0.03 electron. In our tests such counts followed large changes of a gradient, but not always those of about 10%.", "Where the asymmetry is near 1, Vzz's sign and axis say little."]}, "run_times": {"this_property": ["r²SCAN+rVV10 single point with electric field gradients (52 atoms, 48 k-points): 34 s on 16 vCPUs (Intel Xeon).", "r²SCAN+rVV10 single point (52 atoms, 48 k-points): 29 s on 16 vCPUs (AMD EPYC).", "Together these used 17 vCPU-minutes."]}}